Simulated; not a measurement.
{"formula": "C14H15ClN2O2S", "space_group": "P-1", "property": "orbital make-up of the electronic states", "method": {"name": "r²SCAN+rVV10, with Löwdin's projections of the states", "program": "our DFT code", "known_error": "In our tests on 61 crystals, our DFT code and VASP agreed within 0.05 eV on a centre and 1 point on a share nine times in ten, but another choice of orbitals often changes a share by 10 to 60% of itself, and typically moves a centre by 0.1 eV, or by 0.3 for an early metal's d and 0.7 for a metal's p."}, "notes": ["Our DFT code projects the states on free atoms' orbitals, made orthogonal by Löwdin's method, and our own script averages over energy, so counts and shares are approximate.", "A shell's centre is the mean energy of the middle 80% of its filled states, over all its element's atoms, and its marks are the means around their 10% and 90% points. Its count includes its share of the bonds, so a formally empty shell has one too.", "Energies are from the valence-band top, and states are counted down to −12 eV. A shell may have gaps between its marks, so its centre is a mean and needn't be a level. Weight in a distant band can pull a mark far out, and the centre too.", "The shares of the highest filled and the lowest empty state are means over any states that are degenerate with them. Those within 0.3 eV can differ, since a flatter band nearby can outweigh that state.", "The rest of the states lies in shells that aren't named, such as most elements' outer s, or in no orbital, as between the atoms.", "The remaining notes are on the crystal's structure and ground state.", "In a crystal of molecules, the gap in r²SCAN+rVV10 was typically 35 to 45% narrower than by G₀W₀ in our tests."], "caution": "Some of these results are doubtful; see the notes after them.", "structure": {"cell": {"a": 7.22, "b": 9.216, "c": 11.935, "alpha": 72.55, "beta": 88.58, "gamma": 69.84}, "sites": [["C", "2i", -0.0013, 0.2747, 0.3287], ["C", "2i", 0.0048, 0.8866, 0.1481], ["C", "2i", 0.1164, 0.9827, 0.1682], ["C", "2i", 0.1222, 0.1894, 0.2482], ["C", "2i", 0.1296, 0.7243, 0.1366], ["C", "2i", 0.1513, 0.6174, 0.3617], ["C", "2i", 0.1828, 0.3042, 0.9127], ["C", "2i", 0.1945, 0.0744, 0.8502], ["C", "2i", 0.2215, 0.5978, 0.2554], ["C", "2i", 0.2361, 0.4993, 0.4685], ["C", "2i", 0.34, 0.9268, 0.8295], ["C", "2i", 0.3792, 0.4565, 0.2578], ["C", "2i", 0.392, 0.3601, 0.4681], ["C", "2i", 0.4652, 0.3373, 0.3636], ["H", "2i", -0.0187, 0.1867, 0.4094], ["H", "2i", 0.0297, 0.7266, 0.3621], ["H", "2i", 0.0716, 0.348, 0.3529], ["H", "2i", 0.0833, 0.5782, 0.0385], ["H", "2i", 0.1475, 0.6452, 0.7152], ["H", "2i", 0.1389, 0.2744, 0.1656], ["H", "2i", 0.1825, 0.5148, 0.5511], ["H", "2i", 0.2511, 0.7367, 0.0823], ["H", "2i", 0.2696, 0.109, 0.2898], ["H", "2i", 0.2989, 0.8205, 0.867], ["H", "2i", 0.3437, 0.9467, 0.7346], ["H", "2i", 0.4281, 0.1508, 0.8661], ["H", "2i", 0.436, 0.4394, 0.176], ["H", "2i", 0.4116, 0.7717, 0.6344], ["H", "2i", 0.4877, 0.9035, 0.8661], ["O", "2i", 0.0192, 0.0924, 0.2213], ["O", "2i", 0.2878, 0.9608, 0.1433], ["N", "2i", 0.009, 0.6671, 0.0752], ["N", "2i", 0.2789, 0.18, 0.8688], ["S", "2i", 0.3078, 0.4078, 0.9525], ["Cl", "2i", 0.4972, 0.2114, 0.6012]], "relaxed_in": "r²SCAN+rVV10", "starting_structure": "a measured one from the Crystallography Open Database"}, "values": {"filled_shells": {"C 2p": {"electrons_per_atom": 2.7, "centre_eV": -5.2, "lower_mark_eV": -9.3, "upper_mark_eV": -1.6}, "H 1s": {"electrons_per_atom": 0.7, "centre_eV": -5.76, "lower_mark_eV": -10.3, "upper_mark_eV": -3.0}, "O 2p": {"electrons_per_atom": 4.5, "centre_eV": -4.21, "lower_mark_eV": -8.5, "upper_mark_eV": -1.5}, "N 2p": {"electrons_per_atom": 3.6, "centre_eV": -5.93, "lower_mark_eV": -10.5, "upper_mark_eV": -0.7}, "S 3p": {"electrons_per_atom": 4.4, "centre_eV": -1.23, "lower_mark_eV": -4.9, "upper_mark_eV": -0.1}, "Cl 3p": {"electrons_per_atom": 5.1, "centre_eV": -3.4, "lower_mark_eV": -6.7, "upper_mark_eV": -1.6}}, "shares_within_0.3_eV_of_the_valence_band_top_percent": {"S 3p": 55, "C 2p": 24, "N 2p": 13, "O 2p": 4, "H 1s": 2, "Cl 3p": 1, "the rest": 2}, "shares_within_0.3_eV_of_the_conduction_band_bottom_percent": {"C 2p": 64, "O 2p": 12, "S 3p": 8, "N 2p": 7, "H 1s": 4, "the rest": 5}, "shares_of_the_highest_filled_state_percent": {"C 2p": 41, "S 3p": 30, "N 2p": 17, "O 2p": 6, "H 1s": 3, "Cl 3p": 1, "the rest": 2}, "shares_of_the_lowest_empty_state_percent": {"C 2p": 64, "O 2p": 11, "S 3p": 7, "N 2p": 7, "H 1s": 4, "the rest": 6}}, "ground_state": {"method": "r²SCAN+rVV10", "program": "our DFT code", "energy_above_hull_meV_per_atom": 210, "magnetic_order": "none"}, "notes_on_the_results": {"notes": ["What a shell has below the lowest energy that is counted, as in the 2s bands of N, O and F, is left out, so its count can be short. That limit may run through a band here, so the marks and centres of H 1s and N 2p may depend on it.", "The remaining notes are on the crystal's structure and ground state.", "Its volume ends 6% smaller than in the measured structure from which it began. The calculation leaves out thermal and zero-point expansion."]}, "run_times": {"this_property": ["Our DFT code, r²SCAN+rVV10 single point with density of states (70 atoms, 36 k-points, 280-point k-mesh for the density of states): 2.9 min on 16 vCPUs (AMD EPYC)."]}}